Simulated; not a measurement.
{"material": "amorphous SiO₂/largely crystalline HfO₂ with an oxide layer of 75% Eu and 25% Pr", "family": "dipole layers between amorphous silica and largely crystalline hafnia", "design": {"dopant": "Eu", "codopant": "Pr", "share": 25}, "added_cations_1e14_per_cm2": {"Eu": 5.44, "Pr": 1.81}, "method": "Learned potentials made this structure. NEP89 quenched the two films, and PET-MAD relaxed them, and then, with every mass set to 25 u, melted the middle of the stack at 5000 K, held it at 3200 K for 4.5 ps, cooled it to 1400 K in 9 ps and then to 100 K, and relaxed it. r²SCAN in VASP at 420 eV (PAW, Γ point, dipole correction) then relaxed it for up to 12 steps, towards 0.12 eV/Å. Atoms tagged 0 stayed where the potentials put them, and those tagged 2 moved as one body. A threshold shift is the vacuum step of a blank, which is the same stack with a layer of HfO₂, less this stack's. The learned potential is poor for open 4f shells, so it melted Y in place of Eu, and only the DFT relaxation tells the two apart. There Eu is trivalent, with its 4f electrons held in the core, so their levels are left out of the gap. The learned potential is poor for open 4f shells, so it melted La in place of Pr, and only the DFT relaxation tells the two apart. There Pr is trivalent, with its 4f electrons held in the core, so their levels are left out of the gap. Our DFT code has no PAW file of Eu, Gd or Yb with 4f in the core, so VASP calculated these cells. The undoped ones are our DFT code's.", "check_against_measurements": "This method missed its check: for six elements, differences between mean shifts were 0.32 V off, where 0.25 was allowed and predicting no change gives 0.44. That supports a large change's direction, and not its size. The other quantities are unchecked. No measured shift was compared for Eu. No measured shift was compared for Pr.", "limits": "There is no silicon channel, gate metal or fixed charge, and the layer was put at the interface by hand. The potentials have no explicit long-range electrostatics. PET-MAD's energies favour large dipoles more than r²SCAN's do, so it probably exaggerates differences between layers. The slab's free faces can set its gap. The melt's height is fixed by an assumed volume for each oxide, which the added thickness mostly repeats.", "note": "This is one small glass. Its step scatters from glass to glass by 0.6 to 1.2 V, depending on the layer, so only the mean of many is a prediction. A state's shares are of its weight inside VASP's PAW spheres, and another division would give other shares.", "caution": "Some of these results are doubtful; see the notes after them.", "zero_of_the_shifts": "The blank only adds HfO₂ to HfO₂, which should shift nothing, yet its vacuum step lies 0.26 ± 0.05 V from that of the stack with no layer, for an unknown cause. So the zero of these shifts is unsure by about that much, and those from the blank were mostly more negative than the measured ones.", "threshold_shift_of_all_cells_V": {"mean": -0.383, "standard_error": 0.066, "cells": 128, "mean_from_the_stack_with_no_layer": -0.118}, "r2SCAN": {"vacuum_step_hafnia_less_silica_eV": -1.262, "slab_gap_eV": 4.324, "highest_filled_state_shares": {"Si": 0.0, "O": 0.92, "Hf": 0.07, "Eu": 0.01, "Pr": 0.0}, "lowest_empty_state_shares": {"Si": 0.0, "O": 0.13, "Hf": 0.86, "Eu": 0.01, "Pr": 0.0}, "threshold_shift_V": -0.217, "largest_force_left_eV_per_angstrom": 0.101, "dopants": {"Eu": {"effective_coordination_number": 5.21, "oxygen_bond_angstrom": 2.285, "share_of_its_oxygens_on_Si": 0.48, "share_of_its_oxygens_on_Hf": 0.44}, "Pr": {"effective_coordination_number": 3.98, "oxygen_bond_angstrom": 2.344, "share_of_its_oxygens_on_Si": 0.5, "share_of_its_oxygens_on_Hf": 0.25}}, "Si_O_Si_bridges": 42, "oxygens_on_one_Si": 12, "O_O_bonds": 0}, "structure_from_the_learned_potentials": {"cell_angstrom": [10.5, 10.5, 29.0], "elements": "Si O Si O O O O O O Si O O Si O O O Si O O O Si O O O Si O O O O O Si O Si Si Si Si Si Si O O O O O Si Si O O O Si O O Si O Si Si O O Si O Si O O O O Si O O O O O Si O O Hf O O O O O O O O Hf Hf O Hf O O Hf O O O O O O O O O Hf Hf Hf Hf Hf Hf Hf O Hf O O O O O Hf Hf Hf Hf O O O Hf O O O Hf O O O Hf O O O O O Hf Hf O O O O Hf O Hf O O O O Eu Eu O O O Eu O O O Eu Eu Eu O O O O Pr Pr", "tags": "00101001100001000111111100000101000011100011011011010110011001000110111021122122111211212121211222121211122111121121221122221122221212211212122111111111111111111111", "positions_angstrom": [[4.132, 8.754, 5.75], [2.688, 8.373, 5.048], [8.692, 9.036, 13.722], [7.721, 10.191, 6.111], [8.52, 8.62, 12.135], [3.812, 10.216, 6.358], [1.936, 1.716, 5.868], [4.037, 3.189, 9.894], [7.147, 0.728, 10.756], [5.612, 3.394, 6.462], [0.353, 2.418, 7.958], [10.269, 0.332, 6.464], [8.254, 7.881, 8.286], [9.1, 2.72, 10.167], [8.756, 3.938, 7.72], [3.432, 5.638, 8.168], [9.342, 2.672, 8.552], [2.366, 1.367, 10.806], [4.679, 6.885, 11.92], [5.452, 4.604, 13.208], [5.003, 7.216, 10.359], [6.583, 3.386, 10.481], [1.128, 2.35, 12.992], [1.331, 6.583, 9.815], [0.407, 1.832, 6.42], [3.043, 1.366, 8.138], [9.001, 9.326, 8.268], [4.945, 4.82, 6.039], [0.233, 7.231, 5.37], [1.354, 7.614, 12.361], [9.237, 6.753, 5.808], [3.664, 7.706, 9.602], [8.638, 3.799, 6.094], [2.546, 6.866, 8.793], [3.883, 5.871, 6.613], [1.753, 7.31, 5.896], [0.934, 6.415, 11.402], [4.408, 3.436, 13.724], [4.712, 0.526, 9.977], [9.83, 2.774, 5.593], [2.514, 5.866, 5.718], [5.71, 3.415, 8.066], [3.819, 2.459, 12.601], [2.451, 1.539, 12.454], [7.04, 8.724, 5.892], [3.193, 4.039, 14.618], [8.624, 7.694, 14.605], [8.46, 1.379, 8.074], [5.404, 4.022, 9.555], [7.664, 10.145, 14.4], [4.424, 7.41, 6.638], [8.356, 7.167, 11.421], [5.634, 8.903, 5.088], [5.699, 6.229, 13.001], [7.627, 2.268, 11.002], [9.16, 6.843, 7.431], [8.917, 5.226, 5.38], [3.542, 1.627, 9.691], [8.105, 7.331, 9.806], [3.354, 1.25, 6.569], [6.888, 8.104, 7.414], [9.72, 6.234, 11.486], [7.098, 3.296, 5.797], [4.581, 2.198, 6.058], [8.854, 0.055, 7.224], [5.899, 8.63, 10.332], [8.131, 2.65, 12.48], [1.863, 7.658, 7.515], [7.185, 6.361, 12.259], [5.476, 5.682, 9.786], [5.803, 10.216, 10.876], [8.114, 7.74, 5.145], [9.237, 1.585, 23.898], [6.794, 1.394, 18.876], [5.257, 5.227, 16.802], [6.428, 1.583, 23.948], [9.238, 5.087, 23.895], [8.114, 1.673, 20.333], [1.498, 3.334, 22.136], [3.993, 8.584, 23.899], [8.369, 6.892, 17.958], [0.023, 4.994, 19.7], [1.57, 5.308, 18.495], [0.032, 10.332, 23.524], [5.184, 2.358, 18.046], [4.216, 3.226, 19.835], [3.988, 1.59, 23.894], [5.355, 4.86, 19.59], [7.865, 1.584, 22.425], [8.111, 8.385, 20.117], [4.029, 6.833, 21.939], [9.636, 2.059, 15.619], [9.244, 8.586, 23.898], [2.751, 1.536, 20.142], [0.635, 7.325, 18.751], [3.985, 5.087, 23.899], [6.427, 5.083, 23.949], [4.023, 3.341, 21.939], [6.915, 5.216, 18.09], [5.282, 6.834, 23.524], [7.154, 8.695, 18.264], [2.617, 5.085, 22.423], [9.205, 3.334, 19.79], [9.392, 6.822, 19.79], [4.211, 6.68, 19.817], [6.748, 3.334, 22.135], [0.035, 6.834, 23.52], [0.093, 2.373, 18.823], [5.411, 6.972, 14.41], [6.067, 8.68, 16.466], [3.005, 10.199, 18.191], [9.274, 3.333, 21.941], [4.778, 7.2, 16.344], [1.686, 1.394, 18.212], [7.865, 5.084, 22.424], [4.08, 10.392, 19.881], [9.277, 10.333, 21.94], [1.178, 5.085, 23.946], [0.608, 8.084, 15.964], [1.767, 8.568, 17.479], [1.178, 1.583, 23.952], [6.434, 8.586, 23.95], [6.751, 10.333, 22.132], [5.277, 3.334, 23.522], [3.11, 6.797, 18.004], [3.247, 8.465, 15.803], [6.753, 6.836, 22.138], [5.285, 10.332, 23.523], [1.501, 10.335, 22.136], [4.028, 10.331, 21.941], [3.331, 8.511, 20.276], [9.278, 6.836, 21.938], [7.868, 4.956, 16.301], [2.62, 8.585, 22.424], [2.614, 1.585, 22.425], [5.865, 9.947, 19.14], [2.851, 5.214, 20.284], [1.504, 6.836, 22.13], [5.349, 1.6, 20.357], [0.028, 3.333, 23.525], [5.744, 7.158, 18.52], [7.87, 8.584, 22.426], [1.184, 8.583, 23.947], [2.763, 3.57, 18.38], [2.672, 0.194, 13.348], [7.869, 0.041, 17.645], [4.037, 3.358, 16.546], [9.584, 6.246, 15.803], [0.572, 10.27, 17.599], [0.855, 4.984, 16.681], [1.387, 4.955, 11.842], [10.157, 3.805, 12.124], [5.303, 2.474, 14.776], [2.202, 1.967, 16.4], [10.136, 9.779, 13.997], [1.623, 8.868, 14.014], [0.966, 3.27, 15.116], [9.483, 0.033, 16.074], [5.446, 10.1, 12.435], [7.694, 3.278, 18.378], [9.784, 4.498, 14.197], [8.055, 5.227, 20.122], [5.317, 10.228, 14.559], [7.825, 3.215, 14.827]]}, "structure_after_r2SCAN": {"cell_angstrom": [10.5, 10.5, 29.0], "elements": "Si O Si O O O O O O Si O O Si O O O Si O O O Si O O O Si O O O O O Si O Si Si Si Si Si Si O O O O O Si Si O O O Si O O Si O Si Si O O Si O Si O O O O Si O O O O O Si O O Hf O O O O O O O O Hf Hf O Hf O O Hf O O O O O O O O O Hf Hf Hf Hf Hf Hf Hf O Hf O O O O O Hf Hf Hf Hf O O O Hf O O O Hf O O O Hf O O O O O Hf Hf O O O O Hf O Hf O O O O Eu Eu O O O Eu O O O Eu Eu Eu O O O O Pr Pr", "tags": "00101001100001000111111100000101000011100011011011010110011001000110111021122122111211212121211222121211122111121121221122221122221212211212122111111111111111111111", "positions_angstrom": [[4.132, 8.754, 5.75], [2.688, 8.373, 5.048], [8.949, 9.091, 13.586], [7.721, 10.191, 6.111], [8.704, 8.58, 12.045], [3.812, 10.216, 6.358], [1.936, 1.716, 5.868], [4.057, 3.162, 9.879], [7.237, 0.676, 10.695], [5.612, 3.394, 6.462], [0.353, 2.418, 7.958], [10.269, 0.332, 6.464], [8.254, 7.881, 8.286], [9.123, 2.696, 10.154], [8.756, 3.938, 7.72], [3.432, 5.638, 8.168], [9.342, 2.672, 8.552], [2.503, 1.239, 10.795], [4.808, 6.865, 11.901], [5.671, 4.544, 13.046], [5.053, 7.187, 10.322], [6.607, 3.326, 10.477], [1.416, 2.263, 12.964], [1.296, 6.572, 9.744], [0.407, 1.832, 6.42], [3.043, 1.366, 8.138], [9.001, 9.326, 8.268], [4.945, 4.82, 6.039], [0.233, 7.231, 5.37], [1.48, 7.483, 12.302], [9.237, 6.753, 5.808], [3.664, 7.666, 9.644], [8.638, 3.799, 6.094], [2.546, 6.866, 8.793], [3.883, 5.871, 6.613], [1.753, 7.31, 5.896], [1.01, 6.322, 11.33], [4.716, 3.329, 13.564], [4.83, 0.507, 9.878], [9.83, 2.774, 5.593], [2.514, 5.866, 5.718], [5.71, 3.415, 8.066], [4.113, 2.345, 12.455], [2.722, 1.452, 12.416], [7.04, 8.724, 5.892], [3.509, 3.919, 14.468], [8.919, 7.82, 14.594], [8.46, 1.379, 8.074], [5.431, 3.991, 9.561], [7.912, 10.213, 14.212], [4.424, 7.41, 6.638], [8.497, 7.116, 11.37], [5.634, 8.903, 5.088], [5.867, 6.173, 12.923], [7.665, 2.219, 10.99], [9.16, 6.843, 7.431], [8.917, 5.226, 5.38], [3.628, 1.584, 9.655], [8.166, 7.281, 9.782], [3.354, 1.25, 6.569], [6.888, 8.104, 7.414], [9.825, 6.149, 11.454], [7.098, 3.296, 5.797], [4.581, 2.198, 6.058], [8.854, 0.055, 7.224], [5.955, 8.588, 10.208], [8.204, 2.559, 12.466], [1.863, 7.658, 7.515], [7.334, 6.343, 12.21], [5.513, 5.649, 9.758], [5.894, 10.162, 10.787], [8.114, 7.74, 5.145], [9.738, 1.517, 23.726], [7.238, 1.311, 18.758], [5.638, 5.208, 16.723], [6.929, 1.515, 23.776], [9.739, 5.019, 23.724], [8.59, 1.6, 20.174], [1.999, 3.266, 21.965], [4.494, 8.516, 23.727], [8.774, 6.819, 17.824], [0.432, 4.935, 19.546], [1.987, 5.254, 18.385], [0.533, 10.264, 23.353], [5.618, 2.235, 17.888], [4.665, 3.145, 19.686], [4.489, 1.522, 23.722], [5.771, 4.782, 19.442], [8.366, 1.517, 22.253], [8.555, 8.308, 19.975], [4.53, 6.765, 21.768], [9.974, 1.894, 15.556], [9.745, 8.518, 23.727], [3.218, 1.468, 20.008], [1.073, 7.255, 18.651], [4.486, 5.02, 23.728], [6.928, 5.015, 23.778], [4.524, 3.273, 21.767], [7.317, 5.154, 17.978], [5.783, 6.766, 23.353], [7.551, 8.618, 18.151], [3.118, 5.017, 22.251], [9.624, 3.276, 19.628], [9.823, 6.753, 19.64], [4.64, 6.606, 19.677], [7.249, 3.266, 21.964], [0.536, 6.766, 23.349], [0.525, 2.364, 18.652], [5.634, 6.878, 14.354], [6.412, 8.641, 16.379], [3.459, 10.13, 18.058], [9.775, 3.265, 21.77], [5.134, 7.158, 16.278], [2.106, 1.322, 18.146], [8.366, 5.017, 22.253], [4.532, 10.316, 19.73], [9.778, 10.265, 21.769], [1.68, 5.017, 23.774], [0.908, 8.209, 15.927], [2.185, 8.538, 17.412], [1.679, 1.515, 23.78], [6.935, 8.518, 23.779], [7.252, 10.265, 21.961], [5.779, 3.267, 23.351], [3.527, 6.733, 17.89], [3.586, 8.4, 15.752], [7.254, 6.768, 21.966], [5.786, 10.265, 23.351], [2.002, 10.267, 21.965], [4.529, 10.263, 21.77], [3.764, 8.444, 20.122], [9.779, 6.768, 21.767], [8.189, 4.859, 16.188], [3.122, 8.518, 22.253], [3.115, 1.517, 22.254], [6.315, 9.866, 19.059], [3.291, 5.156, 20.142], [2.005, 6.768, 21.959], [5.809, 1.543, 20.211], [0.529, 3.265, 23.353], [6.173, 7.092, 18.423], [8.371, 8.517, 22.254], [1.686, 8.515, 23.776], [3.161, 3.503, 18.285], [2.992, 0.158, 13.352], [8.264, -0.06, 17.541], [4.423, 3.325, 16.426], [9.888, 6.202, 15.662], [0.993, 10.201, 17.663], [1.266, 4.987, 16.572], [1.546, 4.864, 11.676], [10.373, 3.607, 12.032], [5.654, 2.372, 14.594], [2.593, 1.839, 16.327], [10.429, 9.777, 13.781], [1.949, 8.782, 13.903], [1.275, 3.178, 15.09], [9.938, -0.206, 16.029], [5.556, 9.991, 12.335], [8.096, 3.204, 18.256], [10.016, 4.369, 14.111], [8.493, 5.16, 19.979], [5.608, 10.214, 14.482], [8.169, 3.006, 14.798]]}, "notes_on_the_results": {"known_limit": "Where our DFT code holds a lanthanide's 4f shell in the core, it uses pslibrary's PAW files with an added f projector. That projector was set by agreement with VASP, so a repeat in VASP isn't wholly independent. "}, "run_times": ["melt and quench of 2 cells with the learned potential PET-MAD, 64 runs (164 atoms): 2,054 to 5,279 s each on 4 vCPUs (AMD EPYC, Intel Xeon).", "r²SCAN relaxation in VASP, 128 runs (164 atoms): 1,186 to 5,922 s each on 16 vCPUs (AMD EPYC, Intel Xeon).", "HSE06 single point in VASP, 4 runs (164 atoms): 1,214 to 2,394 s each on 16 vCPUs (AMD EPYC)."]}